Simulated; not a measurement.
{"formula": "PaTiBr6", "space_group": "C2/m", "property": "effective masses", "method": {"name": "r²SCAN+U+rVV10 without spin–orbit coupling or phonons, as the bare bands' conductivity masses, averaged over each edge's carriers at 300 K", "program": "The DFT code and BoltzTraP2 26.3.1"}, "notes": ["A carrier's mass is the harmonic mean over directions.", "The distance to the next band is the least at one k-point, among the states within 0.1 eV of the edge.", "A density-of-states mass is that of one band with both spins which would hold as many carriers.", "The moments are held in their order, which a real crystal may have lost at 300 K. Another order, even of nearly the same energy, can halve or double a heavy mass.", "Values are capped at 50 mₑ. A heavier mass is only rough, and the interpolation's noise can make it far too light.", "These masses can depend strongly on the U, and with the same U two codes differed by a quarter in one of our tests. Real carriers in such a crystal may hop as small polarons, which are left out.", "In reality an actinide's 5f bands are much changed by spin–orbit coupling and by correlation, which are left out, so the figures for any edge that is made of them are only a rough guide.", "Coordinates of k are in the reciprocal axes of the conventional cell.", "The remaining notes are on the crystal's structure and ground state.", "Few compounds of Pa have been made, so a missing competing phase is likelier than usual.", "A partly filled 5f shell has several states in r²SCAN, and a calculation can end in one that is up to 0.1 eV per atom above the lowest, with another gap and another ranking of the magnetic orders.", "r²SCAN puts the filled 5f levels of protactinium too high and the empty ones too low, so the real gap may be much wider than r²SCAN's, as it was by 1.5 to 2 eV in our tests of three dioxides.", "With spin–orbit coupling a gap in r²SCAN+U+rVV10 is usually too narrow, so it needn't be nearer the real one than the gap without.", "r²SCAN+U+rVV10 can choose the wrong magnetic order, or give one to a crystal that really has none."], "caution": "Some of these results are doubtful; see the notes after them.", "values": {"electron_mass_mₑ": 4.6, "electron_masses_by_direction_mₑ": {"along [10−1]": 1.6, "along b": 50, "along [101]": "over 50"}, "electron_mass_within_layers_mₑ": 3.1, "electron_density_of_states_mass_mₑ": 7.6, "effective_density_of_conduction_states_at_300_K_per_cm3": 5.3e+20, "conduction_bottom_at": "zone-boundary point k = (0, 0, 0.5)", "distance_to_the_next_conduction_band_of_its_spin_eV": 0.04, "distance_to_the_conduction_bottom_of_the_other_spin_eV": 0.52, "hole_mass_mₑ": "over 50", "hole_masses_by_direction_mₑ": {"along [101]": 23, "along b": "over 50", "along [10−1]": "over 50"}, "hole_mass_within_layers_mₑ": 46, "hole_density_of_states_mass_mₑ": 19, "effective_density_of_valence_states_at_300_K_per_cm3": 2.1e+21, "valence_top_at": "zone-boundary point k = (0, 1, 0.5)", "distance_to_the_next_valence_band_of_its_spin_eV": 0.36, "distance_to_the_valence_top_of_the_other_spin_eV": 2.18}, "structure": {"cell": {"a": 6.769, "b": 11.77, "c": 6.768, "beta": 108.81}, "sites": [["Pa", "2a", 0, 0, 0], ["Ti", "2d", 0, 0.5, 0.5], ["Br", "4i", 0.252, 0, 0.7453], ["Br", "8j", 0.2385, 0.3363, 0.741]], "relaxed_in": "r²SCAN+U+rVV10 (U = 1.4 eV on Ti)", "starting_structure": "a calculated one from the Alexandria database"}, "ground_state": {"method": "r²SCAN+U+rVV10", "program": "dft", "energy_above_hull_meV_per_atom": 27, "magnetic_order": "ferromagnetic", "kind_of_order_is_decided_in_this_method": false}, "notes_on_the_results": {"notes": ["Electrons, whose edge lies at the zone-boundary point k = (0, 0, 0.5): 1.62 mₑ along [10−1], 49.5 along b and 51 along [101], with a harmonic mean of 4.57. Within the layers the mass runs from 1.62 mₑ along [10−1] to 51 along [101], with a harmonic mean of 3.14. Their density-of-states mass, that of one band with both spins which would hold as many carriers as all their valleys do, is 7.61 mₑ. At the edge's own wavevector, the next band of its spin lies 0.17 eV higher. Among the states within 0.1 eV of the edge, that vertical distance falls to about 0.04 eV. The other spin's edge lies about 0.52 eV higher.", "The valence band comes within 0.02 eV of its top at the zone-boundary point k = (0, 0, 0.5) too.", "Holes, whose edge lies at the zone-boundary point k = (0, 1, 0.5): 23.3 mₑ along [101], 1300 along b and 1900 along [10−1], with a harmonic mean of 68. Within the layers the mass runs from 23.3 mₑ along [101] to 1900 along [10−1], with a harmonic mean of 46.1, or 31.8 with the heavier counted as 50. Their band comes within 0.02 eV of that edge at the zone-boundary point k = (0, 0, 0.5), where the gap counts as direct. Their density-of-states mass, that of one band with both spins which would hold as many carriers as all their valleys do, is 19.1 mₑ. At the edge's own wavevector, the next band of its spin lies 0.48 eV lower. Among the states within 0.1 eV of the edge, that vertical distance falls to about 0.36 eV. The other spin's edge lies about 2.18 eV lower.", "HSE06 puts the conduction bottom at zone-boundary point k = (0, 1, 0.5), so the electrons' masses may differ from these.", "HSE06 puts the valence top at zone-boundary point k = (0, 1, 0), so the holes' masses may differ from these.", "The gap of these bands, 1.09 eV, is well under HSE06's, 2.24, so their edges may be other states than the real ones, or have other shapes.", "The remaining notes are on the crystal's structure and ground state.", "The ground state's moments on protactinium are the spins alone, without the orbital moments that spin–orbit coupling brings. The real moments on protactinium, and their order, may be quite different, or they may vanish.", "The magnetic order is undecided, since the lowest states are too close to rank with confidence."], "on_the_method": {"known_error": "We have no test on magnets or on bands as narrow as its electrons' and holes', whose masses depend strongly on the functional and the U, and whose real carriers often hop as small polarons."}}, "run_times": {"this_property": ["r²SCAN+U+rVV10 single point with band energies, 4 runs (8 atoms, 240 k-points, spin-polarised): from 17 s (bands at 68 k-points) to 52 s (bands at 320 k-points) on 16 vCPUs, summing to 2.2 min.", "BoltzTraP2, band interpolation and Boltzmann transport (8 atoms, 7 bands, 326 irreducible k-points): 12 s on 4 vCPUs (Intel Xeon).", "Together these used 36 vCPU-minutes."]}}